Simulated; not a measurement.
{"subject": "a clean grain boundary", "material": "Al (fcc)", "boundary": "Σ39 (752)[-111] symmetric tilt boundary", "method": "Plane-wave PAW DFT in our DFT code, at 0 K, without vibrations or spin–orbit coupling. The cell is a periodic bicrystal of 124 atoms, with two equivalent boundaries about 14 Å apart. r²SCAN relaxed its atoms (to 0.01 eV/Å, from a shaken start in place of the program's test for saddles) and its third vector, with the other two held at r²SCAN's bulk lattice. The boundary's energy is the bicrystal's excess over the perfect crystal, on the same k-points in the plane. The work of separation is the energy to part one boundary into two faces in the same repeat, so it has no plastic work and no larger reconstruction. The faces are as the cut leaves them, and may keep part of the boundary. r²SCAN relaxed the faces on a coarser mesh, and their energy is on the bicrystal's. The values in PBEsol and RPBE are single points on r²SCAN's structures, scaled evenly to each method's own bulk volume. The bicrystal's mesh has 64 k-points, a Gaussian smearing of 0.15 eV is extrapolated to none, and the smooth cutoff's middle is 450 eV in r²SCAN, 450 eV in PBEsol and 450 eV in RPBE. The search for lower electronic states was on for these energies.", "search": "Potentials only proposed the structures. 1,075 trials, many with annealing, varied the grains' slide and the boundary's number of atoms, in repeats of up to 2 coincidence cells. Most ran on the learned potential NEP89, and the learned potential PET-MAD ranked the best. The first two searches, which were independent, ended on the same energy. r²SCAN relaxed 5 candidates, and this is the lowest that ended soundly, or the simplest within 0.003 J/m² plus 0.7% of it. The cut is the weakest that the potential found among 103 flat and wavy ones, with the two weakest compared in r²SCAN.", "lab_check": "This sort missed its lab check, of clean boundaries in metals. The median of three of our higher-energy boundaries stood for a polycrystal. The energies were measured hot, and ours are at 0 K. Works of separation are unchecked.", "our_tests": "These are of samples from all our crystals. Of 62 boundaries searched again, about three times as long and from other seeds, 4 fell by 3 to 5% in energy and no other by over 1%. In 30, grains 1.7 times as thick changed the energy by 1.3% on average (at most 6.5%), and the excess volume by 0.03 Å (10% of its mean). Relaxing 13 again, with no symmetry and the program's own tolerances and test for saddles, left 12 within 0.5%, while one grain of the other transformed. On six, VASP's r²SCAN was within 3% of our DFT code's in the work of separation, and in the energy within 4%, or 0.003 J/m² for a twin of 0.02.", "doubts": ["Some of these results are doubtful; see the notes after them."], "geometry": {"relation": "The upper grain is the lower one turned by 180° about the boundary's normal.", "disorientation_deg": 32.2, "lower_grain's_directions": {"x": "[-111]", "y": "[1-34]"}, "r²SCAN_lattice_constants_A": [3.995, 3.995, 3.995], "in_series": ["symmetric tilt about [-111], at 32.2° (the tilt angle, which is 0° on (110))"]}, "boundary_energy_J_m2": {"r²SCAN": 0.665, "PBEsol": 0.552, "RPBE": 0.486}, "work_of_separation_J_m2": {"r²SCAN": 1.56, "PBEsol": 1.76, "RPBE": 1.31}, "agreement": "The methods agree on the sign of the boundary's energy, and span 27% of r²SCAN's value. The methods agree on the sign of the work of separation, and span 29% of r²SCAN's value.", "r²SCAN_plain_faces": {"about": "r²SCAN relaxed the perfect crystal's slab, 14 Å thick or more and in its smallest repeat, at the flat cut on this plane that the potential found weakest. Where the grains' planes differ, it's the mean of their two slabs. The work to those faces is the work of that cleaving less the boundary's energy.", "work_of_cleaving_the_perfect_crystal_J_m2": 2.22, "work_of_separation_to_those_faces_J_m2": 1.56}, "r²SCAN_form": {"about": "A bond joins atoms within 3.41 Å. An atom is disturbed if its nearest shells, of twelve or more atoms, lie, as a root mean square, over a tenth of the shortest bond from their places in either grain. A hole's radius is the distance from its middle to the nearest nucleus. Counts are for one boundary.", "excess_volume_A3_per_A2": 0.42, "repeat_in_coincidence_cells": 1, "repeat's_area_A2": 70.5, "the_boundary's_plane_is": "no mirror or glide plane", "disturbed_atoms_per_nm2": 32.6, "net_bonds_missing_per_nm2": 15.6, "bonds_cut_in_separation_per_nm2": 41.2, "shortest_distances_A": {"bicrystal": {"Al–Al": 2.55}, "bulk": {"Al–Al": 2.82}}, "roomiest_hole's_radius_A": {"bicrystal": 2.25, "bulk": 2.0}}, "r²SCAN_sites": {"about": "The 12 most disturbed of the boundary's unlike sites, and then the bulk's.", "columns": ["element", "height_over_the_boundary_A", "in_each_repeat", "bonds", "shortest_bond_A", "mean_bond_A", "voronoi_volume_A3"], "rows": [["Al", 0.25, 1, 9, 2.62, 2.74, 16.6], ["Al", 0.22, 1, 10, 2.55, 2.76, 15.8], ["Al", 0.48, 1, 10, 2.82, 2.94, 19.4], ["Al", 0.3, 1, 11, 2.71, 2.81, 16.2], ["Al", 0.52, 1, 12, 2.75, 2.98, 18.7], ["Al", 0.31, 1, 12, 2.71, 2.91, 17.6], ["Al", -1.04, 1, 11, 2.69, 2.84, 16.8], ["Al", 0.38, 1, 13, 2.72, 3.01, 18.6], ["Al", -1.0, 1, 11, 2.59, 2.81, 16.2], ["Al", -1.17, 1, 12, 2.68, 2.89, 17.0], ["Al", -1.61, 1, 11, 2.73, 2.87, 17.6], ["Al", 1.64, 1, 11, 2.69, 2.82, 16.5], ["Al", "bulk", null, 12, 2.82, 2.82, 15.9]]}, "r²SCAN_other_forms": [{"repeat_in_coincidence_cells": 1, "boundary_energy_J_m2": 0.676, "excess_volume_A3_per_A2": 0.44}, {"repeat_in_coincidence_cells": 2, "boundary_energy_J_m2": 0.711, "excess_volume_A3_per_A2": 0.46}], "r²SCAN_structure": {"about": "The relaxed bicrystal, in Cartesian Å. One boundary lies at z = 14.44, and the other at about 0.", "cell": [[6.919, 0.0, 0.0], [0.0, 10.184, 0.0], [0.0, 0.0, 28.875]], "atoms": ["Al 4.36 3.90 0.22", "Al 6.67 9.78 0.25", "Al 2.19 5.51 0.30", "Al 4.47 1.19 0.31", "Al 6.84 7.07 0.38", "Al 4.16 8.52 0.48", "Al 1.92 2.66 0.52", "Al 6.78 4.32 1.59", "Al 2.18 0.02 1.64", "Al 4.55 6.05 1.81", "Al 6.79 1.59 2.07", "Al 2.19 7.47 2.23", "Al 4.50 3.05 2.67", "Al 6.78 8.94 2.76", "Al 2.25 4.67 2.95", "Al 4.51 0.33 3.11", "Al 6.83 6.29 3.43", "Al 2.18 1.95 3.63", "Al 4.49 7.85 3.87", "Al 6.82 3.51 4.18", "Al 2.19 9.40 4.32", "Al 4.52 5.10 4.56", "Al 6.80 0.77 4.78", "Al 2.20 6.65 4.99", "Al 4.50 2.31 5.28", "Al 6.81 8.22 5.48", "Al 2.22 3.91 5.70", "Al 4.51 9.79 5.91", "Al 6.82 5.48 6.15", "Al 2.19 1.16 6.37", "Al 4.50 7.04 6.59", "Al 6.82 2.73 6.84", "Al 2.21 8.61 7.03", "Al 4.52 4.30 7.29", "Al 6.81 10.17 7.51", "Al 2.20 5.86 7.73", "Al 4.50 1.55 7.98", "Al 6.81 7.43 8.17", "Al 2.22 3.12 8.43", "Al 4.52 9.00 8.65", "Al 6.82 4.68 8.88", "Al 2.20 0.37 9.11", "Al 4.49 6.25 9.32", "Al 6.82 1.94 9.53", "Al 2.21 7.86 9.71", "Al 4.52 3.52 10.05", "Al 6.83 9.39 10.24", "Al 2.20 5.05 10.47", "Al 4.51 0.77 10.70", "Al 6.79 6.64 10.84", "Al 2.23 2.31 11.14", "Al 4.53 8.22 11.36", "Al 6.81 3.87 11.61", "Al 2.21 9.85 11.95", "Al 4.46 5.50 12.11", "Al 6.84 1.22 12.21", "Al 2.19 7.15 12.29", "Al 4.54 2.66 12.83", "Al 6.81 8.54 12.97", "Al 2.22 4.02 13.26", "Al 4.59 10.12 13.40", "Al 6.92 5.83 13.44", "Al 2.56 6.28 14.66", "Al 0.25 0.41 14.68", "Al 4.73 4.67 14.73", "Al 2.44 8.99 14.75", "Al 0.08 3.12 14.82", "Al 2.76 1.66 14.92", "Al 5.00 7.52 14.96", "Al 0.14 5.86 16.03", "Al 4.74 10.17 16.08", "Al 2.37 4.14 16.25", "Al 0.13 8.60 16.51", "Al 4.73 2.71 16.67", "Al 2.42 7.13 17.10", "Al 0.14 1.24 17.20", "Al 4.67 5.51 17.38", "Al 2.41 9.85 17.55", "Al 0.09 3.90 17.86", "Al 4.74 8.23 18.07", "Al 2.43 2.33 18.30", "Al 0.10 6.67 18.62", "Al 4.73 0.79 18.76", "Al 2.40 5.08 18.99", "Al 0.12 9.42 19.22", "Al 4.72 3.54 19.43", "Al 2.42 7.88 19.72", "Al 0.11 1.97 19.91", "Al 4.70 6.27 20.14", "Al 2.41 0.40 20.35", "Al 0.10 4.71 20.59", "Al 4.73 9.02 20.81", "Al 2.42 3.14 21.03", "Al 0.10 7.46 21.28", "Al 4.71 1.57 21.47", "Al 2.40 5.89 21.73", "Al 0.10 0.01 21.95", "Al 4.72 4.33 22.17", "Al 2.42 8.63 22.42", "Al 0.11 2.75 22.61", "Al 4.70 7.07 22.87", "Al 2.39 1.18 23.09", "Al 0.10 5.50 23.32", "Al 4.71 9.81 23.54", "Al 2.43 3.94 23.76", "Al 0.10 8.24 23.97", "Al 4.71 2.33 24.14", "Al 2.40 6.66 24.49", "Al 0.08 0.80 24.68", "Al 4.72 5.13 24.91", "Al 2.41 9.42 25.14", "Al 0.13 3.54 25.28", "Al 4.69 7.87 25.58", "Al 2.39 1.96 25.80", "Al 0.11 6.32 26.05", "Al 4.71 0.34 26.39", "Al 2.46 4.68 26.55", "Al 0.08 8.96 26.65", "Al 4.73 3.04 26.72", "Al 2.38 7.52 27.27", "Al 0.11 1.65 27.41", "Al 4.70 6.16 27.70", "Al 2.33 0.06 27.84", "Al 0.00 4.36 27.88"]}, "notes_on_the_results": {"doubts": ["With all its atoms free, the cleaved cell's thin grains or its second boundary changed, and r²SCAN's work of separation was 1.56 J/m². So the half of it around that boundary was held, which can leave the work a few per cent high."]}, "run_times": ["search for the boundary's low forms, on the learned potential NEP89 (in LAMMPS) and the learned potential PET-MAD, 2 runs: 580 to 581 s each on 16 vCPUs (AMD EPYC).", "r²SCAN relaxation of the bulk, in our DFT code (1 atoms): 8 s on 16 vCPUs (AMD EPYC).", "r²SCAN relaxation of one form of the boundary, with single points of it and of the perfect crystal, in our DFT code, 3 runs (120 to 124 atoms): 477 to 692 s each on 16 vCPUs (Intel Xeon, Intel Xeon 6975P-C).", "r²SCAN relaxation of one form of the boundary, with single points of it and of the perfect crystal, in our DFT code, 2 runs (240 atoms): 349 to 2,000 s each on 32 vCPUs (AMD EPYC 9755, Intel Xeon).", "r²SCAN single points of the bicrystal and the perfect crystal, in our DFT code, 3 runs (120 to 240 atoms): 269 to 365 s each on 32 vCPUs (AMD EPYC 9755, Intel Xeon).", "search for the weakest cut, on the learned potential PET-MAD, 2 runs (124 atoms): 111 to 189 s each on 16 vCPUs (AMD EPYC, Intel Xeon).", "r²SCAN relaxation and single point of the cleaved cell, in our DFT code, 4 runs (124 atoms): 203 to 366 s each on 32 vCPUs (AMD EPYC 9755, Intel Xeon).", "PBEsol relaxation of the bulk, in our DFT code (1 atoms): 8 s on 16 vCPUs (AMD EPYC).", "PBEsol single points of the bicrystal and the perfect crystal, in our DFT code (124 atoms): 242 s on 16 vCPUs (Intel Xeon).", "PBEsol single point of the cleaved cell, in our DFT code (124 atoms): 147 s on 32 vCPUs (Intel Xeon).", "RPBE relaxation of the bulk, in our DFT code (1 atoms): 9 s on 16 vCPUs (AMD EPYC).", "RPBE single points of the bicrystal and the perfect crystal, in our DFT code (124 atoms): 307 s on 16 vCPUs (AMD EPYC).", "RPBE single point of the cleaved cell, in our DFT code (124 atoms): 220 s on 32 vCPUs (AMD EPYC 9755).", "search for the perfect crystal's weakest flat cut, on the learned potential PET-MAD (62 atoms): 26 s on 8 vCPUs (Intel Xeon).", "r²SCAN relaxation and single point of the cleaved cell, in our DFT code (62 atoms): 75 s on 16 vCPUs (AMD EPYC)."]}